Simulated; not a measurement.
{"formula": "YCuO2", "space_group": "P6_3/mmc", "property": "point defect", "of": {"defect": "Dy on Y's site"}, "method": {"name": "r²SCAN supercell at one k-point, searched from several starting structures in PBEsol, corrected for its size, and set against HSE06's band edges, with the 4f electrons of Dy held in the core, as many as Dy³⁺ has", "program": "VASP 6.6.1, with our DFT code for the band edges and the permittivity, and pydefect 0.10.1 for the correction", "known_error": "This sort of defect wasn't checked systematically, but donors' levels deeper than 0.1 eV were 0.4 eV from measured ones on average, and anion vacancies' 0.6 eV; any level at which the 4f shell of Dy gains or loses an electron is missing, and so is any charge that needs one; formation energies were 0.5 eV off for Schottky and Frenkel pairs, nearly all in halides, and a like calculation of neutral oxygen vacancies was 0.8 eV off."}, "notes": ["Charges from +2 to −2 were calculated, in a supercell of 72 atoms whose images lie 10.6 Å apart. There, at one mean-value k-point, away from Γ, VASP relaxed 13 defect structures with PBEsol, and then, with r²SCAN, the best at each charge that the defect held. A relaxation stops, often at its first step in the second functional, once it is predicted to gain under 4 meV more in the first or 8 meV in the second, and that gain is counted. One that runs out of steps may have up to 50 meV left. The size correction (after Kumagai and Oba) uses a static permittivity of 7.7 to 11.6 by axis.", "The 4f electrons of Dy are held in the core, so any band edge, level or trapping that they would bring is left out.", "O₂ is taken as no richer than at 1000 K and 1 bar, and all else is at 0 K.", "An electron that might trap itself beside it wasn't sought. Only the nearest neighbours are listed, so longer bonds may be left out. HSE06 often makes so wide a gap too narrow, by a few tenths of an eV or, in the widest, by over 2 eV, so levels may lie further from one edge or both than is given, and one just inside the true gap may be missed. The edges' error also passes into the formation energies of charged states, and of those with a shallow or localised carrier.", "The remaining notes are on the crystal's structure and ground state.", "r²SCAN binds monovalent Cu in oxides too weakly against divalent Cu and the metal, by about 0.1 eV for each Cu atom in our test against measurement. So it makes Cu₂O unstable against CuO and Cu, though the real one is stable.", "r²SCAN puts Cu's and Ag's filled d levels too high, so such a compound's gap is typically 0.8 to 1.5 eV too narrow, and can close."], "caution": "Some of these results are doubtful; see the notes after them.", "values": {"host_band_gap_eV": 3.95, "stable_charges": [0], "further_charges_may_be_stable": true, "transition_levels": [], "formation_energy_with_fermi_level_at_valence_band_top_eV": {"0": 0.09}, "formation_energy_with_fermi_level_in_mid_gap_eV": 0.09, "growth_for_these_energies": {"favours_the_defect": "most", "chemical_potentials_from_elements_at_0_K_eV": {"Dy": -7.47, "Y": -7.37}, "in_equilibrium_with": ["the phases into which the crystal would decompose, in its place", "elemental Cu", "solid CuO from the Materials Project", "solid DyY₁₅O₂₄ (structure by analogy)"]}}, "structure": {"cell": {"a": 3.533, "c": 11.329}, "sites": [["Y", "2a", 0, 0, 0], ["Cu", "2c", "1/3", "2/3", 0.25], ["O", "4f", "1/3", "2/3", 0.0904]], "relaxed_in": "r²SCAN", "starting_structure": "a calculated one from the Materials Project"}, "ground_state": {"method": "r²SCAN", "program": "our DFT code", "energy_above_hull_meV_per_atom": 20, "magnetic_order": "none"}, "notes_on_the_results": {"notes": ["Aligned by the mean electrostatic potential, HSE06's valence-band top lies 0.72 eV below r²SCAN's, and its conduction-band bottom 0.22 eV above r²SCAN's, whose gap is 3.00 eV with the supercell's settings. Unless it is said below, a deep level stays put while those edges move, so its depth changes by that edge's shift.", "At a charge of 0, it has 6 O at 2.28 Å, where Y had 6 O at 2.28 Å. At a charge of −2, it has 6 O at 2.21 to 2.31 Å, where Y had 6 O at 2.28 Å. At a charge of +1 the defect has the localised hole. 72% of its orbital is on one Cu, with 18% in all on two O nearby. The Cu's 2 bonds to O, of 1.81 Å, shorten by 0.05 Å.", "These energies put the crystal 20 meV per atom above its competing phases of other formulas, which is within the functional's error, so it is taken as level with them, which narrows the chemical potentials' range or fixes them.", "The following capture's numbers are only for information, and aren't settled, since the energy of one of its two charges isn't. At a charge of −2 the defect can capture a hole from the valence-band top, which frees 2.92 eV. The atoms then move, by 2.5 amu^½ Å in mass-weighted distance, and give 0.62 eV to phonons, so the emission peaks at 2.30 eV. Of that relaxation, 0.13 eV is the correction for the cell's size, mostly for the ions' polarisation beyond it. The motion and its forces are only those within the cell. By the forces that set off that motion, the phonons' mean energy is 53 meV, and so the Huang–Rhys factor is 12. That makes the band 0.43 eV wide at half its height in the cold, and 0.49 eV at 300 K. The two states' parabolas cross 2.1 eV up, which is the classical barrier to capture without light. Any error in HSE06's gap passes into these energies. This capture is at the level (−1/−2), 2.92 eV above the valence-band top and 1.02 eV below the conduction-band bottom. That isn't among the levels above, since the state at a charge of −1 misses being stable by 0.27 eV where it comes nearest. In that state, with one unpaired electron and 55% of the atoms' spin on three Cu, it has 6 O at 2.24 to 2.30 Å, where Y had 6 O at 2.28 Å.", "At a charge of −2, but for the move of the conduction-band bottom to HSE06's, electrons are bound hardly more deeply than in the perfect crystal, if at all, and may lie on the host. So that charge isn't counted. A hole traps itself beside it by 0.21 eV, and in the perfect crystal by 0.19 eV, so the defect hardly binds it, and the energy and levels at a charge of +1 aren't counted. Whether a charge more negative than 0 is stable isn't known, since that turns on an energy that this method can't give.", "These numbers aren't settled, and are only for information. With the Fermi level at the valence-band top, the formation energy came out at −0.12 eV at a charge of +1, 3.54 eV at −1 and 6.47 eV at −2. A localised carrier's energy is from an orbital of the distorted cell without it, and moves with its band edge from r²SCAN to HSE06. Counted from the valence-band top, the runs put the level (+1/0) at 0.21 eV and the level (0/−2) at 3.19 eV."]}, "run_times": {"this_property": ["Our DFT code, r²SCAN single point (8 atoms, 98 k-points): 5 s on 4 vCPUs (Intel Xeon 6975P-C).", "Our DFT code, HSE06 single point with band energies (8 atoms, 98 k-points, bands at 2 k-points): 18 s on 16 vCPUs (AMD EPYC).", "Our DFT code, r²SCAN single point with band energies (8 atoms, 192 k-points, bands at 4 k-points): 6 s on 4 vCPUs (AMD EPYC).", "Our DFT code, r²SCAN DFPT Γ-point phonons, permittivity and Born charges with their ground state (8 atoms, 98 k-points, further k-points of its own for the field's response): 65 s on 4 vCPUs (Intel Xeon Platinum 8259CL).", "pydefect, finite-size charge corrections, 19 runs: 2 to 6 s each on 4 vCPUs (AMD EPYC), summing to 54 s.", "Its runs, timed or not, include those on the perfect crystal, and any on an element, but not those behind its hull of competing phases."]}}